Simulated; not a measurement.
{"material": "amorphous Ge₁₉In₁₁Se₇₀", "nominal_atomic_percent": {"Ge": 19.0, "In": 11.0, "Se": 70.0}, "how_its_cells_were_made": "A learned potential (a NEP) cooled 6 melts of about 100 atoms (starting temperature 1200 K) at 0.7 K/ps, under 0.3 GPa, and another, PET-MAD, annealed them. VASP, in r²SCAN+rVV10 without spin, then relaxed each glass's atoms and volume at 0 K. The melts were cooled under a load, which was chosen to bring six trial glasses near their measured densities. So fast a quench leaves more disorder than a real glass has, and the composition may really crystallise or unmix.", "cell": "Number 5 of 6. One cell's values scatter about the glass's.", "atoms_in_the_cell": {"Ge": 19, "In": 10, "Se": 69}, "structure": {"method": "A learned potential's quench, last relaxed in r²SCAN+rVV10 by our DFT code.", "cubic_cell_side_angstrom": 14.295, "positions_angstrom": {"Ge": [[9.49, 11.13, 5.2], [12.41, 11.61, 13.08], [8.71, 6.89, 7.35], [5.19, 6.55, 3.21], [2.93, 1.96, 6.39], [12.15, 6.78, 7.5], [6.32, 3.29, 12.44], [5.53, 13.02, 10.94], [9.96, 8.16, 10.36], [7.61, 10.62, 9.16], [1.88, 13.79, 5.04], [10.6, 3.34, 8.23], [11.49, 8.39, 14.01], [2.74, 8.1, 4.4], [12.78, 12.19, 6.3], [3.64, 12.58, 2.11], [12.94, 13.4, 9.54], [6.86, 12.02, 4.14], [3.95, 5.1, 14.22]], "In": [[11.72, 4.52, 1.64], [13.55, 1.72, 7.02], [12.72, 1.03, 13.16], [1.57, 12.7, 13.88], [4.99, 10.63, 13.01], [0.74, 4.95, 1.01], [8.44, 6.12, 0.55], [8.52, 2.39, 0.34], [13.63, 6.96, 4.61], [5.44, 9.39, 6.6]], "Se": [[5.89, 8.22, 12.96], [1.68, 13.77, 11.56], [13.88, 1.24, 9.47], [5.95, 13.12, 2.27], [4.56, 0.9, 10.67], [11.56, 13.3, 11.55], [5.79, 9.18, 9.18], [2.79, 0.16, 1.06], [9.2, 4.05, 2.27], [11.91, 5.04, 9.15], [11.6, 8.76, 8.75], [5.24, 11.81, 5.77], [10.12, 1.88, 10.1], [2.9, 8.72, 6.63], [2.65, 1.52, 4.07], [2.26, 3.87, 9.24], [7.9, 2.8, 5.71], [0.74, 8.66, 3.26], [8.38, 4.14, 7.64], [0.16, 6.89, 7.09], [8.47, 4.38, 12.76], [13.82, 8.88, 14.23], [2.17, 11.8, 3.84], [0.08, 10.78, 7.26], [9.6, 0.04, 0.48], [13.81, 4.66, 3.32], [6.64, 12.61, 12.97], [0.57, 6.83, 11.02], [11.34, 2.58, 6.13], [10.48, 10.54, 13.96], [13.94, 10.04, 12.16], [3.18, 5.73, 4.1], [4.82, 3.02, 7.23], [8.68, 13.35, 5.05], [3.06, 10.74, 0.61], [13.06, 4.8, 13.71], [12.56, 1.87, 1.46], [11.43, 2.92, 11.81], [7.58, 8.55, 0.3], [0.92, 1.49, 12.6], [10.89, 0.47, 2.38], [11.26, 13.03, 7.87], [13.75, 14.13, 5.07], [2.75, 3.38, 0.9], [6.43, 1.34, 6.74], [5.86, 5.16, 1.39], [4.6, 4.85, 11.96], [10.99, 6.98, 12.17], [3.74, 11.46, 10.86], [2.65, 14.06, 7.27], [9.07, 10.29, 10.98], [8.2, 10.14, 3.48], [13.41, 12.86, 0.49], [4.69, 8.85, 3.16], [11.14, 6.84, 5.35], [6.6, 2.08, 10.41], [11.77, 10.86, 4.63], [7.08, 12.93, 9.09], [10.76, 7.27, 1.66], [5.97, 1.93, 0.0], [8.45, 9.86, 7.01], [6.27, 6.79, 6.53], [7.17, 6.14, 4.43], [1.25, 3.64, 6.98], [0.47, 11.87, 9.39], [8.29, 6.62, 9.75], [2.5, 7.58, 12.05], [0.76, 4.45, 10.88], [2.5, 7.03, 0.12]]}}, "density": {"method": "The volume that VASP's r²SCAN+rVV10 gave after the learned potential's quench.", "known_error": "It was about 4% under the measured density in 32 chalcogenide glasses and films.", "g_per_cm3": 4.53}, "thermal_conductivity": {"method": "Calculated by the harmonic theory of Allen and Feldman, in r²SCAN+rVV10 without spin, by our plane-wave PAW DFT code. That relaxed the cell's atoms again at its volume, to 0.003 eV/Å, and found its force constants by perturbation theory, at 300 eV and Γ. They were interpolated to 4×4×4 wavevectors, with the long-ranged forces of the Born charges. A mode's diffusivity sums its couplings to the others by the heat flux, and we gave that sum's delta function a Gaussian's standard deviation of 0.41 meV, which is four spacings of the lower half of the modes. The modes have Bose–Einstein statistics, and the structure is frozen at every temperature. Anharmonicity, the long free paths of sound waves, any electrons' heat and a film's interfaces are left out.", "known_error": "It usually reads low, and it failed its check on changes. For about 35 chalcogenide glasses and films at room temperature, it gave a median of about 0.75 of the measured value, and 0.6 to 1.15 for eight in ten. Most bulk selenides read about 0.7, as did Ge₂Sb₂Te₅, the best-measured film, while one laboratory's films and two Te-rich glasses mostly read high. It followed the changes among bulk Ge–Ga–Se glasses, but among like tellurides it did worse than assuming none. Other temperatures are unchecked, and many such glasses soften or crystallise below 600 K.", "at_300_k_w_per_m_k": 0.15, "along_x_y_and_z_at_300_k_w_per_m_k": [0.18, 0.137, 0.132], "by_temperature_w_per_m_k": {"100 K": 0.135, "150 K": 0.143, "200 K": 0.147, "250 K": 0.149, "300 K": 0.15, "400 K": 0.151, "500 K": 0.152, "600 K": 0.152}}, "dielectric_response": {"method": "Perturbation theory in r²SCAN+rVV10 by our DFT code, on one shifted k-point, with the ions' part from the harmonic modes at Γ. One soft mode can dominate that part in a cell.", "known_error": "These weren't checked against measurements, and defect levels in a quenched cell's gap can inflate them. In 99 chalcogenide cells the electronic constant was a median 6% above that of a method in VASP, and the static one 9%.", "electronic_dielectric_constant": 7.0, "static_dielectric_constant": 11.0, "mean_born_charges_e": {"Ge": 2.46, "In": 2.79, "Se": -1.08}}, "run_times": ["r²SCAN+rVV10 relaxation, perturbation theory with a field and Allen–Feldman sums in our DFT code (98 atoms): 1,051 s on 16 vCPUs (AMD EPYC)."]}